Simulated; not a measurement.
{"property": "hyperfine couplings of a paramagnetic defect, as ESR and ENDOR would see them", "host": "zinc-blende GaAs", "formula": "GaAs", "defect": "Cr on a site of Ga", "symbol": "Cr_Ga", "charge": -1, "spin_S": "2", "method": "Every coupling is calculated by DFT, and not measured, in the plane-wave PAW program VASP 6.6.1 (a patched build), with the tensors as in Szász, Hornos, Marsman and Gali (Phys. Rev. B 88, 075202). Each is under its method's name: the screened hybrid HSE06; DD-PBE0, an unscreened hybrid with a share of 1/ε∞ = 0.086 of exact exchange (with ε∞ from r²SCAN in our DFT code); the meta-GGA r²SCAN; or the GGA PBEsol. With less exact exchange a trapped carrier tends to spread further. The cell has 216 sites, on r²SCAN's lattice from our DFT code, with one mean-value k-point, a cutoff of 400 eV and the PAW files As_GW, Cr_pv and Ga_GW. The starting structure and the spin came from an earlier search over sites, shapes and spins, in r²SCAN and HSE06 in our DFT code. HSE06 relaxed it at that spin, aiming at forces under 0.05 eV/Å. Each method was then made self-consistent at that one structure and spin, from HSE06's orbitals. To show the one k-point's error, which is probably smaller in the hybrids, PBEsol was also run on a 2×2×2 Monkhorst–Pack mesh. The contact term includes VASP's perturbative term for the core's polarisation at Cr, which VASP finds with a GGA's potential in every method. It leaves out the frozen core's polarisation at As and Ga. No quadrupole coupling is given for Ga, as the field gradient there depends too much on the PAW file or on spin–orbit coupling. No zero-field splitting is given, since this method can't give one for spins on heavier atoms or on separate anions. The calculation is scalar-relativistic, with no spin–orbit coupling, and so has no g shift and no orbital term. It has no vibrations either. Nuclear spins, moments and abundances are from EasySpin's table, after Stone (IAEA INDC(NDS)-0658 and 0650).", "lab_check": "For transition-metal guests' own nuclei, the method missed its check against 28 measured couplings: HSE06's median error in a coupling's size was 39%, with 8 within 30%. DD-PBE0's was 39%, r²SCAN's 51% and PBEsol's 48%. Even the 16 d³ and d⁵ ions of V to Fe, which have little orbital moment, were all too small in size in HSE06, by 30 to 57%. The 5 d⁷ and d⁸ ions of Co, Ni and Cu, whose orbital term is left out, were all too large, by 15 to 216%. For nuclei other than transition-metal guests' own, the method passed its check against 73 measured couplings of 45 centres: HSE06's median error in a coupling's size was 7%, with 65 within 30%. DD-PBE0's was 7%, r²SCAN's 10% and PBEsol's 19%. HSE06's median error in 16 measured quadrupole couplings' sizes was 8%, and 58 of 71 centres had the point group of their source's model. Signs weren't checked, and many of the measured values were read from abstracts or from others' tables. Another 8 measured centres have no finished calculation.", "known_error": "In tests in HSE06 on a few centres, the largest coupling of the atom with the most spin changed by up to 7% in a cell twice as large (5 centres, in SiC, AlN, Si₃N₄ and HfO₂), by up to 3% with a higher cutoff and finer grids (9 centres), and by under 1% when relaxed further (10). In the first two of those tests, weaker couplings changed by up to 11% and 6%. All of those were at the Γ point. For five more centres in smaller cells of InGaZnO₄, In₂O₃ and ZnO, three of them at a mean-value point, the higher cutoff and finer grids changed none by over 4%. In narrower gaps the spin reaches further, and the errors are larger: for Se⁺ in Si, in PBEsol, 512 sites on a mesh changed the nearest Si's coupling by about 20%, and a weaker one by over a factor of two. Each PAW file was tested on a few small radicals or free ions, against all-electron X2C in PySCF in the same functional, with the coupling's operator by our own code. Each isotope below has VASP's error in a for the worst test with s-like spin, and for the worst with pure p or d spin, whose a comes from polarisation alone, where there was such a test. Those errors are percentages of the all-electron HSE06 value, and a positive one lies on the side away from zero. With p or d spin, much of r²SCAN's and PBEsol's difference from HSE06 in a is this error in the core's treatment, so b and the atoms' spins compare the functionals more fairly. The field gradients weren't tested in that way. Quadrupole couplings of B, Zn, Ga, Ge and In may be somewhat off. Searching 47 defects again, with three times the random moves, found a state that was over 0.1 eV lower at 5 of their 154 stable charges (3%), all in oxides.", "definitions": "Couplings are for H = S·A·I, with the state's whole spin S, and include the sign of the isotope's magnetic moment. The isotropic part a is the contact term. The axial part b is half of the dipolar principal value of largest size, so an axial tensor has a + 2b along its axis and a − b across it. At g = 2, 28.0 MHz splits a line by 1 mT. Vzz is the electric field gradient's principal value of largest size, and η is |Vxx − Vyy|/|Vzz|. In the methods other than HSE06, b and Vzz are from the principal values whose axes lie nearest to HSE06's. An atom's spin is the net spin, in electrons, of all the space that is nearer to it than to any other atom, so a vacancy's is shared among its neighbours. The parts by angular momentum are those within its PAW sphere, which misses much of a diffuse orbital and can take in some of a neighbour's. Places are in Å from the defect's middle. They and the axes are in the Cartesian frame of the primitive cell below. A small v is a vacancy.", "notes": ["Spin lies in the d shell of Cr. Except in high-spin d⁵ and octahedral d³, the missing orbital term can change its couplings by up to a factor of three, or even their sign."], "structure_in_HSE06": {"in_words": "One Cr lies on a 4-fold site of Ga, with 4 As at 2.48 to 2.51 Å.", "atoms_as_element_x_y_z_spin": ["Cr 0.00 0.00 0.00 3.91", "As 1.46 1.37 1.46 -0.05", "As 1.50 -1.37 -1.45 -0.02", "As -1.45 -1.36 1.50 -0.02", "As -1.46 1.42 -1.46 -0.01"]}, "spin_on_all_atoms_by_element": {"HSE06": {"As": -0.06, "Cr": 3.91, "Ga": 0.15}, "DD-PBE0": {"As": -0.02, "Cr": 3.82, "Ga": 0.2}, "r²SCAN": {"As": -0.06, "Cr": 3.85, "Ga": 0.21}, "PBEsol": {"As": 0.04, "Cr": 3.7, "Ga": 0.26}, "PBEsol on the mesh": {"As": 0.04, "Cr": 3.71, "Ga": 0.25}}, "isotopes": {"⁵³Cr": {"I": "3/2", "γ/2π_MHz/T": -2.411, "Q_barn": -0.15, "natural_abundance_percent": 9.501, "tests_on_radicals": {"with pure d spin": {"all_electron_a_in_HSE06_MHz": 62.9, "VASP's_error_percent": {"HSE06": 1, "r²SCAN": 27, "PBEsol": 7}}}}, "⁷⁵As": {"I": "3/2", "γ/2π_MHz/T": 7.315, "Q_barn": 0.314, "natural_abundance_percent": 100.0, "tests_on_radicals": {"with s-like spin": {"all_electron_a_in_HSE06_MHz": 1127, "VASP's_error_percent": {"HSE06": 2, "r²SCAN": -3, "PBEsol": 3}}, "with pure p spin": {"all_electron_a_in_HSE06_MHz": -25.0, "VASP's_error_percent": {"HSE06": 43, "r²SCAN": 218, "PBEsol": -30}}, "VASP's_error_in_b_in_HSE06_percent": 1}}, "⁶⁹Ga": {"I": "3/2", "γ/2π_MHz/T": 10.248, "Q_barn": 0.171, "natural_abundance_percent": 60.108, "tests_on_radicals": {"with s-like spin": {"all_electron_a_in_HSE06_MHz": 1783, "VASP's_error_percent": {"HSE06": 1, "r²SCAN": -4, "PBEsol": 1}}, "with pure p spin": {"all_electron_a_in_HSE06_MHz": -310, "VASP's_error_percent": {"HSE06": 6, "r²SCAN": 39, "PBEsol": 2}}, "VASP's_error_in_b_in_HSE06_percent": 3}}}, "about_the_shells": "No symmetry was imposed on the runs. The approximate point group has those of the crystal's operations that keep the nearby atoms within 0.07 Å (0.2 Å in a flexible network, if its bonds match), and the main spins and their couplings within 15%, in HSE06 or on a mesh if one was run. Spins and tensors are averaged over it, since the supercell and its k-point often have less symmetry than the defect. Where they split like nuclei by more than that, the group found is too low. A shell is the nuclei of one element that lie about as far from the defect's middle and whose principal values match within about 5% of the largest, by symmetry or by chance. Its values are their mean, and its place, neighbours and axis are those of one of them. Only the defect's own atoms, those with the most spin and the most strongly coupled are given, and none that lies nearly as close to the defect's image in the next cell. The values are for one frozen structure, whose spin can be gathered on fewer atoms than ESR finds. A real centre that hops or tunnels between like distortions shows their average, and one on another of the host's sites may differ.", "approximate_point_group": "Cs", "shells": [{"nucleus": "⁵³Cr", "count": 1, "role": "the defect's own and the one with the most spin in HSE06", "caution": "Some of these results are doubtful; see the notes after them.", "place_Å": "0.00 0.00 0.00", "neighbours": "4 As at 2.48 to 2.51 Å", "spin_on_each_atom": {"HSE06": 3.912, "DD-PBE0": 3.818, "r²SCAN": 3.851, "PBEsol": 3.704, "PBEsol on the mesh": 3.708}, "spin_in_its_sphere_in_HSE06": {"s": 0.047, "p": 0.048, "d": 3.521}, "isotropic_a_MHz": {"HSE06": 14.0, "DD-PBE0": 11.9, "r²SCAN": 4.11, "PBEsol": 11.3, "PBEsol on the mesh": 11.2}, "core's_part_of_a_in_HSE06_MHz": 50.6, "axial_b_MHz": {"HSE06": -3.89, "DD-PBE0": -3.16, "r²SCAN": -3.17, "PBEsol": -2.66, "PBEsol on the mesh": -1.95}, "principal_values_in_HSE06_MHz": [19.3, 16.6, 6.28], "axis_of_b_in_HSE06": "-0.26 0.93 -0.26", "quadrupole_coupling_eQVzz/h_MHz": {"HSE06": 21.9, "DD-PBE0": 16.5, "r²SCAN": 18.2, "PBEsol": 13.2, "PBEsol on the mesh": 6.52}, "η_in_HSE06": 0.69, "notes_on_the_results": {"caution": ["Between the one k-point and the mesh, PBEsol differs by over a third in this shell's quadrupole coupling, so every method is rough there."]}}, {"nucleus": "⁷⁵As", "count": 1, "place_Å": "1.46 1.37 1.46", "from_the_nearest_atom_with_the_most_spin_Å": 2.48, "neighbours": "3 Ga at 2.41 to 2.44 Å and 1 Cr at 2.48 Å", "spin_on_each_atom": {"HSE06": -0.051, "DD-PBE0": -0.05, "r²SCAN": -0.067, "PBEsol": -0.042, "PBEsol on the mesh": -0.022}, "spin_in_its_sphere_in_HSE06": {"s": -0.008, "p": -0.055, "d": 0.008}, "isotropic_a_MHz": {"HSE06": -38.9, "DD-PBE0": -32.8, "r²SCAN": -36.6, "PBEsol": -31.8, "PBEsol on the mesh": -24.7}, "axial_b_MHz": {"HSE06": -6.09, "DD-PBE0": -6.78, "r²SCAN": -7.69, "PBEsol": -6.84, "PBEsol on the mesh": -5.0}, "principal_values_in_HSE06_MHz": [-51.1, -33.4, -32.3], "axis_of_b_in_HSE06": "0.53 0.66 0.53", "quadrupole_coupling_eQVzz/h_MHz": {"HSE06": -86.4, "DD-PBE0": -73.7, "r²SCAN": -72.6, "PBEsol": -64.7, "PBEsol on the mesh": -76.5}, "η_in_HSE06": 0.01}, {"nucleus": "⁷⁵As", "count": 2, "place_Å": "1.50 -1.37 -1.45", "from_the_nearest_atom_with_the_most_spin_Å": 2.49, "neighbours": "3 Ga at 2.41 to 2.44 Å and 1 Cr at 2.49 Å", "spin_on_each_atom": {"HSE06": -0.024, "DD-PBE0": -0.018, "r²SCAN": -0.026, "PBEsol": -0.007, "PBEsol on the mesh": -0.012}, "spin_in_its_sphere_in_HSE06": {"s": -0.006, "p": -0.042, "d": 0.007}, "isotropic_a_MHz": {"HSE06": -26.2, "DD-PBE0": -22.1, "r²SCAN": -22.8, "PBEsol": -21.9, "PBEsol on the mesh": -22.0}, "axial_b_MHz": {"HSE06": -3.99, "DD-PBE0": -4.04, "r²SCAN": -4.35, "PBEsol": -3.74, "PBEsol on the mesh": -4.13}, "principal_values_in_HSE06_MHz": [-34.2, -22.6, -21.8], "axis_of_b_in_HSE06": "-0.45 0.71 0.55", "quadrupole_coupling_eQVzz/h_MHz": {"HSE06": -102, "DD-PBE0": -94.4, "r²SCAN": -96.1, "PBEsol": -89.1, "PBEsol on the mesh": -83.0}, "η_in_HSE06": 0.13}, {"nucleus": "⁶⁹Ga", "count": 1, "place_Å": "2.88 0.02 2.88", "from_the_nearest_atom_with_the_most_spin_Å": 4.07, "neighbours": "4 As at 2.41 to 2.46 Å", "spin_on_each_atom": {"HSE06": 0.017, "DD-PBE0": 0.02, "r²SCAN": 0.021, "PBEsol": 0.022, "PBEsol on the mesh": 0.02}, "spin_in_its_sphere_in_HSE06": {"s": 0.008, "p": 0.008, "d": 0.001}, "isotropic_a_MHz": {"HSE06": 31.8, "DD-PBE0": 41.0, "r²SCAN": 42.9, "PBEsol": 48.5, "PBEsol on the mesh": 39.2}, "axial_b_MHz": {"HSE06": 0.84, "DD-PBE0": 0.78, "r²SCAN": 0.95, "PBEsol": 0.66, "PBEsol on the mesh": 0.65}, "principal_values_in_HSE06_MHz": [33.5, 31.0, 31.0], "axis_of_b_in_HSE06": "-0.55 0.63 -0.55"}, {"nucleus": "⁶⁹Ga", "count": 2, "place_Å": "2.85 -2.80 -0.02", "from_the_nearest_atom_with_the_most_spin_Å": 3.99, "neighbours": "4 As at 2.43 to 2.47 Å", "spin_on_each_atom": {"HSE06": 0.013, "DD-PBE0": 0.017, "r²SCAN": 0.019, "PBEsol": 0.021, "PBEsol on the mesh": 0.015}, "spin_in_its_sphere_in_HSE06": {"s": 0.007, "p": 0.006}, "isotropic_a_MHz": {"r²SCAN": 40.6, "PBEsol": 46.4, "PBEsol on the mesh": 36.3}, "axial_b_MHz": {"HSE06": 0.64, "DD-PBE0": 0.59, "r²SCAN": 0.72, "PBEsol": 0.53, "PBEsol on the mesh": 0.43}, "principal_values_in_HSE06_MHz": [29.1, 27.3, 27.0], "axis_of_b_in_HSE06": "-0.51 0.67 -0.54"}, {"nucleus": "⁶⁹Ga", "count": 2, "place_Å": "-2.87 0.00 2.89", "from_the_nearest_atom_with_the_most_spin_Å": 4.07, "neighbours": "4 As at 2.41 to 2.46 Å", "spin_on_each_atom": {"HSE06": 0.014, "DD-PBE0": 0.017, "r²SCAN": 0.018, "PBEsol": 0.019, "PBEsol on the mesh": 0.018}, "spin_in_its_sphere_in_HSE06": {"s": 0.006, "p": 0.005, "d": 0.001}, "isotropic_a_MHz": {"HSE06": 24.2, "DD-PBE0": 30.1, "r²SCAN": 32.3, "PBEsol": 34.4, "PBEsol on the mesh": 35.4}, "axial_b_MHz": {"HSE06": 0.69, "DD-PBE0": 0.68, "r²SCAN": 0.81, "PBEsol": 0.63, "PBEsol on the mesh": 0.53}, "principal_values_in_HSE06_MHz": [25.6, 23.5, 23.5], "axis_of_b_in_HSE06": "-0.53 0.64 0.56"}, {"nucleus": "⁶⁹Ga", "count": 4, "place_Å": "0.04 2.81 2.83", "from_the_nearest_atom_with_the_most_spin_Å": 3.99, "neighbours": "4 As at 2.44 to 2.47 Å", "spin_on_each_atom": {"HSE06": 0.009, "DD-PBE0": 0.012, "r²SCAN": 0.013, "PBEsol": 0.015, "PBEsol on the mesh": 0.014}, "spin_in_its_sphere_in_HSE06": {"s": 0.005, "p": 0.004}, "isotropic_a_MHz": {"HSE06": 20.7, "DD-PBE0": 27.7, "r²SCAN": 29.5, "PBEsol": 33.4, "PBEsol on the mesh": 33.8}, "axial_b_MHz": {"HSE06": 0.53, "DD-PBE0": 0.48, "r²SCAN": 0.57, "PBEsol": 0.45, "PBEsol on the mesh": 0.36}, "principal_values_in_HSE06_MHz": [21.7, 20.3, 20.0], "axis_of_b_in_HSE06": "-0.36 0.73 0.58"}, {"nucleus": "⁷⁵As", "count": 1, "place_Å": "-1.46 1.42 -1.46", "from_the_nearest_atom_with_the_most_spin_Å": 2.51, "neighbours": "3 Ga at 2.41 to 2.43 Å and 1 Cr at 2.51 Å", "spin_on_each_atom": {"HSE06": -0.01, "DD-PBE0": -0.003, "r²SCAN": -0.006, "PBEsol": 0.006, "PBEsol on the mesh": -0.004}, "spin_in_its_sphere_in_HSE06": {"s": -0.004, "p": -0.035, "d": 0.007}, "isotropic_a_MHz": {"PBEsol": -13.0, "PBEsol on the mesh": -18.9}, "axial_b_MHz": {"HSE06": -2.92, "DD-PBE0": -2.76, "r²SCAN": -2.73, "PBEsol": -2.44, "PBEsol on the mesh": -3.42}, "principal_values_in_HSE06_MHz": [-21.1, -12.9, -11.7], "axis_of_b_in_HSE06": "-0.52 0.67 -0.52", "quadrupole_coupling_eQVzz/h_MHz": {"HSE06": -98.9, "DD-PBE0": -91.5, "r²SCAN": -95.3, "PBEsol": -84.6, "PBEsol on the mesh": -85.0}, "η_in_HSE06": 0.05}], "agreement_between_methods": {"about": "Each is against HSE06. The overlap is 1 − Σ|s − s′|/Σ(|s| + |s′|) over all atoms, and is 1 where their spins are the same. The counts and the mean are over the shells above that have a principal value of 5 MHz or more in HSE06, and the mean is of the changes' sizes, in the principal value whose axis lies nearest to that of HSE06's largest.", "DD-PBE0": {"overlap_of_the_atoms'_spins": 0.98, "shells_with_the_same_sign_of_a": "8 of 8", "same_strongest_shell": true, "mean_change_in_the_largest_principal_value_percent": 21}, "r²SCAN": {"overlap_of_the_atoms'_spins": 0.98, "shells_with_the_same_sign_of_a": "8 of 8", "same_strongest_shell": true, "mean_change_in_the_largest_principal_value_percent": 29}, "PBEsol": {"overlap_of_the_atoms'_spins": 0.95, "shells_with_the_same_sign_of_a": "8 of 8", "same_strongest_shell": false, "mean_change_in_the_largest_principal_value_percent": 33}}, "host_crystal": {"space_group": "F-43m", "primitive_cell_Å": ["2.8340 -2.8341 0.0000", "-2.8340 0.0000 -2.8340", "2.8340 2.8341 0.0000"], "supercell_matrix": [[3, 6, 3], [3, 0, 3], [3, 0, -3]], "nearest_image_Å": 17}, "run_times": ["a rough start in PBEsol or PBEsol+U, an HSE06 relaxation, and the couplings in HSE06 and then in the three other methods, and in PBEsol on a mesh, in VASP (216 atoms): 41,527 s on 32 vCPUs (AMD EPYC)."]}